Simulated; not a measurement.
{"formula": "ZrSn3F10", "space_group": "Cmcm", "property": "relaxed structure and formation energy", "method": {"name": "r²SCAN", "program": "dft", "known_error": "On layered and molecular crystals in our tests, it missed measured formation enthalpies by 0.09 eV per atom on average, and without dispersion forces made volumes 4% too large. Its competing phases and elements may have used any of our builds. Put on one zero, their energies agreed within 0.13 meV per atom in nine of ten, but about one magnetic run in fifty ended in another state."}, "notes": ["A learned potential took the relaxation's first steps, and DFT finished it. No distortion of lower symmetry was looked for, except any that an order of spins or orbitals brings, so the crystal may be unstable against one.", "The values with spin–orbit coupling rest on a further run, with no atom moved. All the others leave it out.", "The hull is built from a list of measured and predicted phases of these elements, in the same method. Most of those were relaxed by a learned potential and then loosely by DFT, which in a few left the potential's cell as it was.", "In our tests the cohesive energies of 22 transition metals missed by 0.4 eV per atom on average, and a compound carries its elements' errors in proportion.", "A label such as Sn1 counts that element's sites, in the structure's order.", "The formation energy is relative to ω-Zr (lower in r²SCAN than its usual form), grey Sn and F₂ molecules.", "Our list of phases has no other structure of this formula, so none was compared.", "The gap of a halide in r²SCAN is typically 25 to 35% too narrow, by our tests."], "structure": {"cell": {"a": 11.414, "b": 12.506, "c": 5.846}, "sites": [["Zr", "4c", 0, 0.1822, 0.25], ["Sn", "4c", 0, 0.6359, 0.25], ["Sn", "8g", 0.2173, 0.9127, 0.25], ["F", "8e", 0.3292, 0, 0], ["F", "8f", 0, 0.1008, 0.5426], ["F", "8g", 0.1582, 0.0861, 0.25], ["F", "16h", 0.109, 0.2804, 0.0284]], "relaxed_in": "r²SCAN", "before_relaxation": {"source": "a guess, made by putting other elements into another crystal's structure, and relaxing or resizing it with learned potentials", "space_group": "Cmcm", "cell": {"a": 10.596, "b": 12.63, "c": 5.957}, "sites": [["Zr", "4c", 0, 0.1821, 0.25], ["Sn", "4c", 0, 0.6329, 0.25], ["Sn", "8g", 0.2228, 0.9099, 0.25], ["F", "8e", 0.3532, 0, 0], ["F", "8f", 0, 0.1017, 0.5439], ["F", "8g", 0.1686, 0.0879, 0.25], ["F", "16h", 0.1182, 0.2778, 0.037]]}}, "values": {"formation_energy_eV_per_atom": -2.926, "energy_above_hull_meV_per_atom": 68, "cohesive_energy_eV_per_atom": 4.66, "band_gap_eV": 4.32, "gap_is_direct": false, "least_direct_gap_eV": 4.34, "density_g_per_cm3": 5.07, "volume_Å3_per_atom": 14.9, "magnetic_order": "none", "formation_energy_with_spin_orbit_eV_per_atom": -2.918, "band_gap_with_spin_orbit_eV": 4.29, "least_direct_gap_with_spin_orbit_eV": 4.3, "dimensions_of_bonding": 1, "is_polar": false, "nearest_neighbours_Å": {"Zr–F": 1.99, "Sn–F": 2.23}, "neighbours": {"Zr": "8 F (2 at 1.99, 2 at 2.17 and 4 at 2.18 Å) [ZrF₈ square antiprism]", "Sn1": "4 F at 2.30 Å [SnF₄, all to one side, with angles of 65, 90 and 126°]", "Sn2": "5 F (2 at 2.23, 1 at 2.27 and 2 at 2.77 Å) [distorted SnF₃ trigonal pyramid; 2 more F at 2.89 Å]", "F1": "2 Sn at 2.23 Å (110° apart)", "F2": "1 Zr at 1.99 Å and 2 Sn at 2.77 Å", "F3 and F4": "1 Zr at 2.17 to 2.18 Å and 1 Sn at 2.27 to 2.30 Å (Zr–F–Sn 112 to 141°)"}, "shortest_distances_of_other_pairs_Å": {"Sn–Sn": 3.65, "Zr–Sn": 3.7}, "lowest_mixture_of_other_formulas": [{"formula": "ZrSnF6", "space_group": "P2/c", "share_of_atoms": 0.571, "formation_energy_eV_per_atom": -3.434}, {"formula": "SnF2", "space_group": "Pbcn", "share_of_atoms": 0.429, "formation_energy_eV_per_atom": -2.406, "structure_is_from": "our own calculations"}], "energy_above_that_mixture_meV_per_atom": 68}, "notes_on_the_results": {"notes": ["Through its 8 F, Zr shares edges with 2 Sn, and corners with 6 Sn. Through its 4 F, Sn1 shares edges with 2 Zr. Through its 5 F, Sn2 shares an edge with 1 Sn, and corners with 3 Zr and 2 Sn (Sn–F–Sn 110°).", "The strongest bonds, judged by their lengths, form chains, and the shortest contact between those is F–F at 2.84 Å.", "The SnF₂ in the mixture lies 4 meV per atom below a measured form, which is in space group C2/c (COD 1523455).", "No moments survive from a start with parallel spins.", "The band gap is indirect, from the zone-boundary point k = (0, 1, 0) to a point near k = (0, 0.33, 0). The least direct gap lies at a point near k = (0, 0.33, 0). Here k is in the reciprocal axes of the conventional cell."]}, "run_times": {"relaxation_and_ground_state": ["The learned potential PET-MAD, first guess at the structure, which DFT may not use (28 atoms): 11 s on 4 vCPUs (AMD EPYC).", "r²SCAN single point, 2 runs (28 atoms): 10 s (16 k-points) and 21 s (24 k-points, spin-polarised) on 4 vCPUs (AMD EPYC).", "r²SCAN relaxation, 2 runs (28 atoms): 13 s (120 k-points, 2 steps) and 18 s (24 k-points, 10 steps) on 16 vCPUs (AMD EPYC).", "r²SCAN single point with band energies (28 atoms, 24 k-points, bands at 33 k-points): 12 s on 16 vCPUs (AMD EPYC).", "r²SCAN single point with band energies (28 atoms, 24 k-points, bands at 13 k-points): 16 s on 4 vCPUs (AMD EPYC).", "r²SCAN+SOC single point with band energies (28 atoms, 16 k-points, bands at 12 k-points): 19 s on 16 vCPUs (AMD EPYC).", "Together these used 20 vCPU-minutes."]}}